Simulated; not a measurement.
{"formula": "CdAl4As4Se", "space_group": "R3m", "property": "point defect", "of": {"defect": "Co on Al's site", "site": ["Al", "3a", 0, 0, 0.4]}, "method": {"name": "r²SCAN supercell at one k-point, searched from several starting structures in PBEsol, corrected for its size, and set against HSE06's band edges", "program": "VASP 6.6.1, with our DFT code for the band edges and the permittivity, and pydefect 0.10.1 for the correction", "known_error": "Twenty-nine levels of Ti to Cu, nearly all in tetrahedral semiconductors, were 0.2 eV from measured ones on average, but both in gaps of over 3.5 eV were 0.8 too high; formation energies were 0.5 eV off for Schottky and Frenkel pairs, nearly all in halides, and a like calculation of neutral oxygen vacancies was 0.8 eV off."}, "notes": ["An electron that might trap itself beside it wasn't sought. Only the nearest neighbours are listed, so longer bonds may be left out.", "The remaining notes are on the crystal's structure and ground state.", "The gap in r²SCAN is typically 20 to 30% too narrow, by our tests."], "caution": "Some of these results are doubtful; see the notes after them.", "values": {"host_band_gap_eV": 2.24, "stable_charges": [1, 0, -1], "transition_levels": [{"charges": "+1/0", "above_valence_band_eV": 0.32, "below_conduction_band_eV": 1.92}, {"charges": "0/-1", "above_valence_band_eV": 0.78, "below_conduction_band_eV": 1.46}], "formation_energy_with_fermi_level_at_valence_band_top_eV": {"+2": 1.55, "+1": 1.36, "0": 1.68, "-1": 2.46, "-2": 4.97}, "formation_energy_with_fermi_level_in_mid_gap_eV": 1.34, "growth_for_these_energies": {"favours_the_defect": "most", "chemical_potentials_from_elements_at_0_K_eV": {"Co": -0.16, "Al": -0.92}, "in_equilibrium_with": ["the phases into which the crystal would decompose, in its place", "solid AlAs from the Materials Project", "solid CoAl from the Materials Project", "solid CoAs₂ from the Materials Project"]}, "unpaired_electrons": {"+1": 1, "0": null, "-1": 3}, "capture_of_a_carrier": {"charge_before": 0, "captures": "electron", "zero_phonon_line_eV": 1.46, "relaxation_energy_eV": 0.23, "mean_phonon_energy_meV": 33, "huang_rhys_factor": 7.0, "classical_barrier_to_nonradiative_capture_eV": 1.62, "emission_peak_if_radiative_eV": 1.23, "emission_width_at_300_K_eV": 0.27}}, "structure": {"cell": {"a": 4.05, "c": 50.354}, "sites": [["Cd", "3a", 0, 0, 0], ["Al", "3a", 0, 0, 0.1964], ["Al", "3a", 0, 0, 0.4], ["Al", "3a", 0, 0, 0.5944], ["Al", "3a", 0, 0, 0.7982], ["As", "3a", 0, 0, 0.0512], ["As", "3a", 0, 0, 0.2455], ["As", "3a", 0, 0, 0.4491], ["As", "3a", 0, 0, 0.8473], ["Se", "3a", 0, 0, 0.642]], "relaxed_in": "r²SCAN", "starting_structure": "a calculated one, made by putting other elements into a structure from the Materials Project or the Crystallography Open Database and relaxing it with the learned potential PET-OMat"}, "ground_state": {"method": "r²SCAN", "program": "our DFT code", "energy_above_hull_meV_per_atom": 11, "magnetic_order": "none"}, "notes_on_the_results": {"notes": ["Charges from +2 to −2 were calculated, in a supercell of 70 atoms whose images lie 10.7 Å apart. There, at one mean-value k-point, away from Γ, VASP relaxed 25 defect structures with PBEsol, and then, with r²SCAN, the best at each charge that the defect held. A relaxation stops, often at its first step in the second functional, once it is predicted to gain under 4 meV more in the first or 8 meV in the second, and that gain is counted. One that runs out of steps may have up to 50 meV left. The size correction (after Kumagai and Oba) uses a static permittivity of 10.2 to 10.5 by axis. Of three sites it is on the one that is lowest at a charge of 0, by 0.05 and 0.10 eV in PBEsol. Its other charges were started only there, and on another site its levels may differ. Of the four sites that Al has, only three were calculated.", "Aligned by the mean electrostatic potential, HSE06's valence-band top lies 0.24 eV below r²SCAN's, and its conduction-band bottom 0.07 eV above r²SCAN's, whose gap is 1.93 eV with the supercell's settings. Unless it is said below, a deep level stays put while those edges move, so its depth changes by that edge's shift.", "At a charge of 0, with two unpaired electrons and 87% of the atoms' spin on one Co, it has 4 As at 2.37 Å, where Al had 4 As at 2.47 Å. At a charge of −1, with three unpaired electrons and 90% of the atoms' spin on one Co, it has 4 As at 2.41 Å, where Al had 4 As at 2.47 Å. At a charge of +1, with one unpaired electron and 78% of the atoms' spin on one Co, it has 4 As at 2.34 Å, where Al had 4 As at 2.47 Å.", "These energies put the crystal 11 meV per atom above its competing phases of other formulas, which is within the functional's error, so it is taken as level with them, which narrows the chemical potentials' range or fixes them.", "At a charge of 0 the defect can capture an electron from the conduction-band bottom, which frees 1.46 eV. The atoms then move, by 2.0 amu^½ Å in mass-weighted distance, and give 0.23 eV to phonons, so the emission peaks at 1.23 eV. Of that relaxation, 0.05 eV is the correction for the cell's size, mostly for the ions' polarisation beyond it. The motion and its forces are only those within the cell. By the forces that set off that motion, the phonons' mean energy is 33 meV, and so the Huang–Rhys factor is 7.0. That makes the band 0.21 eV wide at half its height in the cold, and 0.27 eV at 300 K. The two states' parabolas cross 1.6 eV up, which is the classical barrier to capture without light. Any error in HSE06's gap passes into these energies. Stiff modes rule the phonons' mean energy, so the Huang–Rhys factor is a lower bound. This isn't the light of a transition within Co's own d or f shells, which wasn't calculated. In our tests in GaN, this method's emission peaks were 0.15 to 0.9 eV too low.", "Where Co has a partly filled d or f shell, its levels are less sure, since r²SCAN misplaces such a shell. The spin isn't settled, since with four unpaired electrons the charge of 0 lies only about 0.15 eV higher than with two."]}, "run_times": {"this_property": ["Our DFT code, r²SCAN single point (10 atoms, 49 k-points): 10 s on 4 vCPUs (AMD EPYC).", "Our DFT code, HSE06 single point with band energies (10 atoms, 49 k-points, bands at 1 k-point): 46 s on 16 vCPUs (AMD EPYC).", "Our DFT code, r²SCAN single point with band energies (10 atoms, 100 k-points, bands at 4 k-points): 12 s on 4 vCPUs (AMD EPYC).", "Our DFT code, r²SCAN DFPT Γ-point phonons, permittivity and Born charges with their ground state (10 atoms, 100 k-points, 675-point k-mesh for the density and further k-points of its own for the field's response): 54 s on 16 vCPUs (AMD EPYC).", "pydefect, finite-size charge corrections, 29 runs: 2 to 4 s each on 4 vCPUs, summing to 72 s.", "Its runs, timed or not, include those on the perfect crystal, and any on an element, but not those behind its hull of competing phases."]}}